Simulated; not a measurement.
{"material": "amorphous W₅₇Si₃₁Nb₁₂", "nominal_atomic_percent": {"Nb": 12.0, "Si": 31.0, "W": 57.0}, "how_its_cells_were_made": "The learned potential PET-MAD-S 1.6 cooled 6 melts of about 100 atoms (starting temperature 3000 to 3500 K) at 33 to 38 K/ps, with its pressure corrected to DFT's, to 45% of their starting temperature, and then to 300 K in a few ps. VASP, in r²SCAN at one k-point, without spin, then relaxed each glass's atoms and volume at 0 K. So fast a quench leaves more disorder than a real glass has, and the composition may really crystallise or unmix.", "cell": "Number 4 of 6. One cell's values scatter about the glass's.", "atoms_in_the_cell": {"Nb": 12, "Si": 31, "W": 57}, "structure": {"method": "A learned potential's quench, relaxed in r²SCAN by VASP.", "cubic_cell_side_angstrom": 11.538, "positions_angstrom": {"Nb": [[6.15, 9.08, 5.76], [3.78, 10.7, 4.65], [9.72, 6.49, 4.01], [6.55, 5.0, 0.04], [2.98, 7.92, 5.49], [0.52, 0.94, 8.13], [8.52, 3.55, 2.7], [1.65, 10.83, 10.48], [7.58, 8.02, 3.11], [6.82, 10.69, 3.17], [9.37, 3.71, 11.39], [8.94, 4.07, 5.89]], "Si": [[11.01, 10.95, 0.81], [5.62, 6.51, 1.96], [6.66, 1.77, 2.99], [10.73, 3.14, 4.26], [9.06, 11.49, 7.9], [3.88, 0.53, 11.28], [8.4, 1.25, 10.55], [7.99, 10.92, 5.74], [9.58, 4.78, 8.83], [7.35, 5.49, 3.77], [8.28, 9.69, 1.11], [5.06, 8.83, 3.45], [10.22, 1.62, 6.29], [5.24, 7.2, 10.28], [1.07, 9.92, 4.42], [2.11, 3.84, 5.5], [11.48, 9.65, 8.31], [3.25, 3.54, 1.57], [6.56, 8.6, 8.38], [3.46, 0.94, 6.47], [1.21, 6.72, 1.0], [8.88, 5.78, 1.53], [10.86, 2.53, 1.67], [2.23, 0.32, 3.2], [5.94, 1.04, 9.8], [6.53, 4.71, 7.43], [9.04, 8.63, 5.24], [1.92, 2.04, 10.12], [9.41, 8.31, 10.05], [9.7, 6.55, 6.62], [4.19, 9.74, 7.36]], "W": [[5.15, 6.48, 4.43], [9.78, 9.93, 3.19], [2.02, 5.85, 7.47], [0.28, 8.55, 10.79], [1.19, 9.59, 1.83], [0.09, 8.12, 6.12], [0.37, 3.99, 9.39], [8.76, 1.21, 4.27], [6.38, 11.1, 7.81], [7.23, 3.39, 9.41], [7.71, 6.39, 9.07], [8.86, 0.78, 1.47], [7.62, 1.82, 6.99], [4.25, 2.99, 10.72], [4.62, 5.01, 9.18], [7.31, 6.64, 6.04], [10.63, 10.77, 5.78], [3.71, 10.32, 1.51], [5.48, 4.03, 2.57], [8.92, 8.99, 7.63], [3.72, 5.73, 0.42], [3.22, 7.66, 2.4], [4.64, 9.88, 10.03], [0.79, 7.52, 3.45], [5.74, 8.78, 0.85], [6.41, 3.55, 5.1], [10.1, 10.84, 10.02], [2.86, 5.25, 3.47], [3.99, 2.5, 4.53], [1.21, 1.38, 5.43], [1.89, 6.12, 10.06], [11.16, 6.9, 8.53], [2.92, 8.34, 11.29], [4.28, 4.86, 6.2], [6.65, 2.46, 0.46], [10.61, 6.09, 11.01], [6.25, 11.43, 0.62], [0.43, 5.58, 5.1], [7.73, 7.36, 0.06], [9.71, 2.31, 8.68], [11.12, 1.61, 10.87], [5.2, 2.47, 7.66], [1.11, 4.06, 0.34], [1.83, 10.45, 6.82], [11.25, 5.01, 2.28], [1.72, 1.21, 0.99], [0.03, 3.64, 6.85], [2.65, 3.19, 8.0], [10.3, 7.91, 1.53], [4.34, 1.39, 2.17], [4.8, 7.1, 7.59], [1.42, 2.93, 3.11], [7.53, 10.27, 10.18], [3.57, 0.53, 8.84], [2.22, 8.4, 8.51], [5.85, 0.77, 5.29], [11.29, 0.57, 3.23]]}}, "density": {"method": "The volume that VASP's r²SCAN gave after the learned potential's quench.", "known_error": "Against 31 measured amorphous metals it was 3% high on average, and its root-mean-square error in a change was 9%.", "g_per_cm3": 13.5}, "resistivity": {"method": "Calculated by the Kubo–Greenwood formula, in r²SCAN without spin, by our plane-wave PAW DFT code, at 500 eV on a shifted 3×3×3 mesh. The formula's delta function is broadened to a half-width of 0.1 eV at 1/e of its height. The conductivity is averaged over the axes. The structure is VASP's relaxed one, with no thermal motion, so the temperature enters only by the Fermi function. Spin–orbit coupling, localisation beyond the cell, and a real sample's impurities, voids and surfaces are left out.", "known_error": "It narrowly missed our bar on 93 measured amorphous metals with under 40% of Mn, Fe and Co. It was about 10% low on average, and the root-mean-square error of the logarithm was 26% (32% among films), against 53% for one constant. By a split made afterwards, the 71 that are based on transition metals give 21% against 28%, with 83% of clearly different pairs in the right order, where our bar is 85%. All ten that measure over 300 µΩ cm came out at 0.4 to 0.7 of that. Only one of the 93 held nitrogen, and none was a boride or phosphide of an early transition metal.", "at_300_k_microohm_cm": 184.0, "at_other_broadenings_microohm_cm": {"0.05 eV": 190.0, "0.2 eV": 180.0, "0.4 eV": 166.0}, "notes_on_the_results": {"cautions": ["Among the checked alloys that were calculated at 100 to 200 µΩ cm, one constant did as well as this method (22%), so a small difference from another such alloy may not be real."]}}, "density_of_states": {"method": "Our sums over the same levels, in r²SCAN without spin, by our plane-wave PAW DFT code, each broadened by exp(−x²/s²) with s = 0.15 eV, and counting both spins.", "known_error": "It wasn't checked against measurements. A measured Sommerfeld coefficient is larger than the bare one, by the electrons' coupling to vibrations and spins.", "at_the_fermi_level_per_ev_and_atom": 0.51}, "run_times": ["r²SCAN ground state and Kubo–Greenwood sums in our DFT code (100 atoms): 196 s on 16 vCPUs (AMD EPYC)."]}